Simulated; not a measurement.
{"fragment": "AlCp", "formula": "AlC5H5", "abbreviations": {"Cp": "cyclopentadienyl, C5H5"}, "face": "Ni₂Al₃(10-11)", "about": "Part of a network of reactions for the thermal atomic layer deposition of Ni2Al3 on itself. The slab was cut from the crystal at rev-vdW-DF2's lattice (a = 4.023, c = 4.895 Å), and is 8.5 Å thick, with its lowest 56% of atoms held and Al outermost. In rev-vdW-DF2 it had the lowest surface energy of 27 endings of 9 low-index faces that aren't polar, each in its smallest cell, at chemical potentials midway between those of the film's equilibria with its two neighbouring solids. In rev-vdW-DF2's tests of this slab with Cl, CO and an adatom, a finer k-mesh than the energies' moved an energy of adsorption by up to 0.01 eV (0.9%), a wider cell (where the site was the same) by 0.01 eV (0.9%), and more held layers by 0.04 eV (2.9%), where the percentages are of those energies' mean size.", "method": "Plane-wave PAW DFT. rev-vdW-DF2 made the structures and vibrations, from starts that learned potentials proposed, and r²SCAN+rVV10, optB88-vdW and RPBE are single points on those structures. optB88-vdW is close kin to rev-vdW-DF2, so their agreement shows little, and RPBE has no dispersion, so it binds large fragments too weakly. A star marks what is adsorbed. Each fragment is alone in its cell on a clean face, where a film that grows is crowded and rough. Energies are electronic, with no zero-point energy unless they say so. The slab is Al60Ni30, with its lowest 50 atoms held, in a cell of 1.21 nm² by 25 Å, with a dipole correction. Its k-mesh is 2×2 shifted for structures and 3×3 for energies, which are extrapolated from a Gaussian smearing of 0.2 eV. Each energy had a search for lower electronic states. rev-vdW-DF2's also tested for a magnet, and the other methods have spin only where it found one. Free molecules and solids were relaxed in rev-vdW-DF2 too, in cells and meshes of their own, and each method has one cutoff for them and the slab. Atoms count as bonded within 1.22 times the sum of their covalent radii plus 0.1 Å, and hollows of different stacking aren't told apart. Wavenumbers are with the slab held still, so by the reduced mass the stretch of a bond to one of its atoms is too low, by up to about half where that atom is much the lighter.", "search": "The learned potential PET-MAD relaxed 112 starts, which were made by docking it at random sites. It then tried 96 changes to the lowest. Another learned potential relaxed 144 more starts. DFT relaxed 5 of the proposed structures.", "known_errors": ["Against 9 binding energies of H, O and small molecules on Ru, Rh and Ir, derived from measurements, the mean absolute error was 0.33 eV (29% of the mean size) in rev-vdW-DF2, 0.49 (43%) in r²SCAN+rVV10, 0.33 (29%) in optB88-vdW and 0.29 (25%) in RPBE. In rev-vdW-DF2, all of them were too strong. RPBE's error is mostly that of NH₃ and two alkanes, which it binds too weakly or not at all. In rev-vdW-DF2, 7 differences between them of over 0.2 eV (0.61 on average) were 25% off, and 100% had the right sign. So rev-vdW-DF2 missed our pass mark (0.2 eV and 25%, with differences under 50% off and 85% right in sign). Trends between faces are barely tested. No measured case had a halogen, a precursor or a large ligand, or was on Mo or a compound.", "In all 26 whole reactions that were checked against tabulated enthalpies (of metal halides, carbonyls and RuO₄), all four methods put the way from the gaseous precursor to the film too far uphill, by a mean 1.6 to 1.9 eV a molecule (47% to 57% of the mean size). Their spread doesn't show this error, and how it's shared among the steps is unknown.", "A random 75 early fragments were searched again, about three times as hard and from another seed. In rev-vdW-DF2 that found a state over 0.1 eV lower (3% of a mean formation energy) in 6 of them, by at most 0.8 eV. The larger ones among them had had about 50 to 65 starts on PET-MAD, where later ones have 112."], "adsorption_energy_eV": {"reaction": "AlCp(g) → Al(Cp)*", "rev-vdW-DF2": -1.69, "r²SCAN+rVV10": -1.94, "optB88-vdW": -1.69, "RPBE": -1.34, "range": "0.60 eV, 36% of their mean size (0.25 eV without RPBE)", "signs": "agree"}, "formation_energy_eV": {"reaction": "Al(solid) + 5 CH4(g) → Al(Cp)* + 7.5 H2(g)", "rev-vdW-DF2": 5.03, "r²SCAN+rVV10": 5.81, "optB88-vdW": 4.9, "RPBE": 5.89, "range": "0.99 eV, 18% of their mean size (0.91 eV without RPBE)", "signs": "agree"}, "desorption": {"about": "Whole, by detailed balance with an ideal gas, assuming that every collision sticks with no barrier, on 15 sites a nm². It may react sooner. The adsorbate's atoms vibrate harmonically on a rigid slab, with imaginary modes and those under 50 cm⁻¹ raised to that, which understates the entropy of what is loosely bound.", "°C": [200, 300, 400], "rev-vdW-DF2_zero_point_change_on_adsorbing_eV": 0.02, "free_energy_of_adsorption_at_10_Pa_eV": {"rev-vdW-DF2": [-0.5, -0.27, -0.04], "r²SCAN+rVV10": [-0.75, -0.51, -0.28], "optB88-vdW": [-0.5, -0.26, -0.03], "RPBE": [-0.15, 0.09, 0.32]}, "log10_rate_constant_per_s": {"rev-vdW-DF2": [-1.4, 1.5, 3.6], "r²SCAN+rVV10": [-4.0, -0.6, 1.7], "optB88-vdW": [-1.4, 1.6, 3.6], "RPBE": [2.4, 4.6, 6.2], "range": [6.4, 5.2, 4.5], "range_without_RPBE": [2.6, 2.2, 1.9]}}, "in_rev-vdW-DF2": {"bonded": "Al to 4 Al", "bonds_to_the_slab_Å": {"Al1–Al(s)": [2.69, 2.77, 2.78, 2.93]}, "own_bonds_Å": {"Al1–C2": 2.26, "Al1–C4": 2.28, "C2–C4": 1.43, "Al1–C6": 2.36, "C4–C6": 1.42, "Al1–C8": 2.4, "C6–C8": 1.42, "Al1–C10": 2.34, "C2–C10": 1.42, "C8–C10": 1.42}, "bader_charge_e": -0.03, "bader_charges_e": {"Al1": 0.75, "C2": -0.24, "C4": -0.23, "C6": -0.18, "C8": -0.17, "C10": -0.19}, "work_function_eV": {"clean": 3.87, "with_it": 3.84}, "largest_move_of_a_slab_atom_Å": 0.41, "wavenumbers_cm-1": "28 33 35 109 111 129 181 186 388 582 586 768 771 798 835 837 866 873 1002 1004 1051 1052 1119 1246 1340 1341 1419 1421 3127 3130 3142 3144 3153", "poses_and_their_eV_above_it_on_the_structures_mesh": [["Al to 4 Al", 0.0], ["Al to 4 Al; C to 1 Al (×2)", 0.14], ["Al to 4 Al", 0.21], ["Al to 4 Al; C to 1 Al (×4)", 0.34]], "structure_Å": "Al1 0.00 0.00 2.14; C2 1.04 0.80 3.98; H3 1.92 1.43 3.84; C4 -0.32 1.25 4.02; H5 -0.65 2.28 3.90; C6 -1.15 0.11 4.20; H7 -2.23 0.11 4.23; C8 -0.31 -1.04 4.27; H9 -0.65 -2.07 4.36; C10 1.03 -0.62 4.14; H11 1.91 -1.26 4.12; Al(s) 1.02 1.72 -0.01; Al(s) -0.96 -1.60 0.20; Al(s) -1.58 1.13 0.15; Al(s) 1.74 -0.85 0.15"}, "run_times": ["a search for a fragment's poses with the learned potential PET-MAD (101 atoms): 864 s on 16 vCPUs (Intel Xeon).", "relaxations with a learned potential, and not DFT (101 atoms): 17 s on one shared H100.", "rev-vdW-DF2 relaxation of a slab, 6 runs (90 to 101 atoms): 31 to 705 s each on 16 vCPUs (AMD EPYC, Intel Xeon).", "rev-vdW-DF2 single point on a slab, with a search for lower electronic states, 3 runs (90 to 101 atoms): 43 to 650 s each on 16 vCPUs (AMD EPYC, Intel Xeon).", "r²SCAN+rVV10 single point on a slab, with a search for lower electronic states, 2 runs (90 to 101 atoms): 135 to 410 s each on 16 vCPUs (AMD EPYC, Intel Xeon).", "optB88-vdW single point on a slab, with a search for lower electronic states, 2 runs (90 to 101 atoms): 32 to 46 s each on 16 vCPUs (AMD EPYC).", "RPBE single point on a slab, with a search for lower electronic states, 2 runs (90 to 101 atoms): 31 to 42 s each on 16 vCPUs (AMD EPYC).", "rev-vdW-DF2 force constants of an adsorbate by finite differences in the DFT code, 2 runs (101 atoms): 396 to 694 s each on 16 vCPUs (AMD EPYC)."]}